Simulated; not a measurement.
{"formula": "Y6SbSe5", "space_group": "C2/m", "property": "plasma frequency and Fermi velocity", "method": {"name": "r²SCAN+rVV10", "program": "The DFT code and BoltzTraP2 26.3.1", "known_error": "In our tests on 28 metals, its plasma frequencies missed the measured ones by 13% in the median and were mostly too high, most of all in the magnets Fe and FeSn, at 1.7 and 2.6 times the measured."}, "notes": ["BoltzTraP2 interpolated the bands from 11144 irreducible k-points. The sums over the Fermi surface are at 300 K, without spin–orbit coupling. The plasma frequency is Drude's, unscreened. All electrons are taken to have one mean free path λ, which isn't calculated. Correlations that make electrons heavier are left out."], "structure": {"cell": {"a": 7.124, "b": 12.336, "c": 7.135, "beta": 109.5}, "sites": [["Y", "4i", 0.2551, 0, 0.7417], ["Y", "8j", 0.2424, 0.3297, 0.7381], ["Sb", "2a", 0, 0, 0], ["Se", "2d", 0, 0.5, 0.5], ["Se", "4g", 0, 0.3324, 0], ["Se", "4h", 0, 0.1631, 0.5]], "relaxed_in": "r²SCAN+rVV10", "starting_structure": "a calculated one from the Alexandria database"}, "values": {"plasma_frequency_eV": 4.32, "rms_fermi_velocity_1e5_m_per_s": 6.29, "resistivity_times_mean_free_path_1e-16_ohm_m2": 17.6, "lowest_plasma_frequency_eV": 3.88, "highest_plasma_frequency_eV": 4.56, "resistivity_times_mean_free_path_along_best_axis_1e-16_ohm_m2": 16.1, "resistivity_times_mean_free_path_along_worst_axis_1e-16_ohm_m2": 20.8}, "ground_state": {"method": "r²SCAN+rVV10", "program": "dft", "energy_above_hull_meV_per_atom": 5, "magnetic_order": "none"}, "notes_on_the_results": {"notes": ["The plasma frequency is 4.56 eV at 4° from the normal to the bc plane, 4.48 along b and 3.88 at 4° from c, with a root mean square of 4.32. On their own k-mesh, these sums have 0.44 states per eV and atom at the Fermi level.", "The resistivity times λ is 16.1 × 10⁻¹⁶ Ω m² at 8° from the normal to the bc plane, 16.7 along b and 20.8 at 8° from c, with a harmonic mean of 17.6."]}, "run_times": {"this_property": ["r²SCAN+rVV10 single point with band energies, 19 runs (12 atoms, 180 k-points): from 13 s (bands at 84 k-points) to 2.3 min (bands at 1,592 k-points) on 16 vCPUs (AMD EPYC), summing to 17 min.", "BoltzTraP2, band interpolation and Boltzmann transport, 4 runs (12 atoms, 6 bands): from 8 s (595 irreducible k-points) to 18 s (1,550 irreducible k-points) on 4 vCPUs (AMD EPYC), summing to 44 s.", "BoltzTraP2, band interpolation and Boltzmann transport, 2 runs (12 atoms, 6 bands): 41 s (4,057 irreducible k-points) and 9.1 min (11,144 irreducible k-points) on 32 vCPUs (AMD EPYC).", "Together these used 9.9 vCPU-hours."]}}